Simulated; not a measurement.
{"material": "A free film of cubic P-43m (the rhombohedral R3m phase before any strain) ZrO2 with (111) faces, 5 layers of cations thick, at its crystal's own lattice, with 2 × (H2O taken up) on each face of the cell", "series": ["A free film of ZrO2 with faces that come from the fluorite cube's {111}, 5 layers of cations thick, at its crystal's own lattice, with 2 × (H2O taken up) on each face of the cell. What changes is the phase and its face.", "A free film of cubic P-43m (the rhombohedral R3m phase before any strain) ZrO2 with (111) faces, 5 layers of cations thick, at its crystal's own lattice, with both faces ended alike. What changes is the ending.", "A free film of a compound in the phase cubic P-43m (the rhombohedral R3m phase before any strain) with (111) faces, 5 layers of cations thick, at its crystal's own lattice, with 2 × (H2O taken up) on each face of the cell. What changes is the compound.", "A free film of cubic P-43m (the rhombohedral R3m phase before any strain) ZrO2 with (111) faces, 5 layers of cations thick, at its crystal's own lattice, with n × (H2O taken up) on each face of the cell. What changes is the number n."], "method": "Plane-wave PAW DFT in VASP 6.6.1, with static nuclei and a 600 eV cutoff, on a neutral periodic film of Zr20O44H8 with 14 Å of vacuum and a dipole correction. It was cut from the crystal's r²SCAN+rVV10 structure (indexed on a cell of 5.104, 5.104 and 5.104 Å at 90.0°, 90.0° and 90.0°), with a face of 7.218 × 7.218 Å at 60.0°. Energies are on a 1×2 k-mesh that is shifted off Γ. Levels are on a 2×2 one with Γ, which can miss a band's edge, and so are HSE06's energies, as differences from r²SCAN+rVV10's. One-shot HSE06 is HSE06's energy and levels on r²SCAN+rVV10's orbitals, without self-consistency. There is no vibrational energy, substrate or electrode. The learned potential PET-MAD, with an electrostatic term of ours, relaxed 1097 arrangements of a face on 1 cut of the crystal, with the inside held, and then 83 whole films. It also relaxed 1 start made from the forms that like films take at another thickness or strain, in a smaller cell or in a like compound. With steps from PET-MAD, r²SCAN+rVV10 relaxed 7 structures, and this is the lowest. The others ended +0.03, +0.05, +0.06, +0.09, +0.10 and +0.15 eV from it. One that only DFT keeps may have little or no barrier against leaving its phase. No larger cell was searched, and no other phase unless this film or a like one fell into it. Every atom was free, with no symmetry. The other functionals' values are single points on that structure and on its crystal's. By our own marks, a film keeps its phase if at most a twentieth of its middle layers' bonds break, as few are new, and as vectors they lie within 0.11 Å of the crystal's on average. A bond that moves by over 1.2 Å counts as broken.", "known_errors": ["r²SCAN+rVV10's adsorption energies of water, with no vibrations, against 10 heats measured on oxides' powders: 39% off on average (our mark is 25%), and 10 are too large in size; the changes between them are 59% off (mark 50%), and 26 of 33 go the right way. This missed our marks.", "r²SCAN+rVV10's adsorption energies of water and ammonia, with no vibrations, against 6 from thermal desorption off single faces of TiO2 and MgO: 24% off on average (our mark is 25%), and 5 are too large in size; the changes between them are 40% off (mark 50%), and 6 of 6 go the right way. This met our marks.", "r²SCAN+rVV10's surface energies with water, against 7 measured on powders: 62% off on average (our mark is 25%), and 0 are too large in size; the changes between them are 92% off (mark 50%), and 13 of 17 go the right way. This missed our marks.", "The crystals' ionisation energies in HSE06, one-shot or self-consistent, against 9 from photoemission on oxides and GaN: 7% off on average (our mark is 10%), and 3 are too large in size; the changes between them are 71% off (mark 50%), and 24 of 27 go the right way. This missed our marks.", "A search with twice the effort, from another seed, found a lower form, by over 0.02 J/m², in 3 of 34 films with an ending or moved ions that keep their phase. The largest gain was 0.09 J/m², or 8% of their mean surface energy.", "The records give the forms so found, but a film with no such start may have missed as much.", "With hydrogen on the faces, the levels depend on which of several nearly tied arrangements is lowest. In 33 of our first 94 watered films with several forms, those within 0.1 eV of each other differed by over 0.5 eV in the vacuum's step, and by up to 1.9 eV, or 30% of an ionisation energy.", "In PBEsol, Quantum ESPRESSO's energies for each area differ from VASP's by 1.1% on average, in 82 of our bare films.", "On average over the 319 of our bare ZrO2 films that had both, one-shot HSE06 differs from self-consistent HSE06 by 0.2% in the energy for each area, +0.05 eV (+0.6%) in the ionisation energy and +0.12 eV (+2.4%) in the gap."], "doubts": ["Some of these results are doubtful; see the notes after them."], "thickness_at_the_crystal's_density_nm": 1.47, "r²SCAN+rVV10_phase": "Of the 64 bonds that its middle has as cut, it has broken 0, and it has made 0 new. As vectors they lie 0.24 Å from the crystal's. The coordination there is 6.5. So it has left its phase, as it was cut. Of the compound's crystals that we calculated, each turned and strained to fit, the nearest to its middle is tetragonal (P4₂/nmc), with the atoms a root-mean-square 0.05 Å off, and the next is cubic P-43m (the rhombohedral R3m phase before any strain), at 0.17 Å.", "energies": {"about": "The film's energy over that of its crystal and the gases, for the area of its two faces, so it's their mean. The cell takes up 4 H2O, as free molecules at 0 K.", "excess_energy_J_per_m2": {"r²SCAN+rVV10": 0.343, "r²SCAN": 0.179, "PBEsol": 0.212, "LDA": 0.254, "one-shot HSE06": 0.205, "spread_as_percent_of_the_main_value": 48}, "the_compound's_usual_phase": "monoclinic (P2₁/c)", "the_film's_energy_over_that_phase's_crystal_and_the_gases_meV_per_cation": {"r²SCAN+rVV10": 185.1, "r²SCAN": 162.7, "PBEsol": 159.8, "LDA": 136.5, "one-shot HSE06": 184.2}, "its_own_crystal's_part_of_that_meV_per_cation": {"r²SCAN+rVV10": 88.4, "r²SCAN": 112.2, "PBEsol": 100.1, "LDA": 65.1, "one-shot HSE06": 126.6}, "coverage": "4.43 × (H2O taken up) per nm²", "energy_of_the_change_from_the_bare_film_eV": {"for": "each (H2O taken up)", "r²SCAN+rVV10": -1.478, "r²SCAN": -1.386, "PBEsol": -1.297, "LDA": -1.567, "one-shot HSE06": -1.242, "methods_agree_on_the_sign": "yes"}}, "r²SCAN+rVV10_stress": {"about": "The film's stress beyond its crystal's, as the mean of its two faces. It's positive where a face would shrink, and x is along the cell's first axis.", "excess_stress_N_per_m": {"xx": 2.4, "yy": 3.34, "xy": -0.9}}, "levels_eV": {"the_top's_vacuum_over_the_bottom's": {"r²SCAN+rVV10": -0.23, "r²SCAN": -0.24, "PBEsol": -0.19, "LDA": -0.18}, "about_the_edges": "Against the vacuum beside each face. The film's own edges are its last filled and first empty levels, wherever in the film they lie.", "the_film's_own_edges": {"r²SCAN+rVV10": {"top": {"ionisation_energy": 6.59, "electron_affinity": 1.99}, "bottom": {"ionisation_energy": 6.82, "electron_affinity": 2.22}, "gap": 4.6}, "one-shot HSE06": {"top": {"ionisation_energy": 7.33, "electron_affinity": 1.5}, "bottom": {"ionisation_energy": 7.57, "electron_affinity": 1.74}, "gap": 5.83}}}, "r²SCAN+rVV10_structure": {"about": "Coordinations are Hoppe's effective ones, with their weighted bond lengths. An anion's charge is Bader's, with its hydrogens'. A face's anions are those down to 1.2 Å under its outer layer of cations.", "space_group_within_0.05_A": "P1", "its_cut_leaves_two_like_faces": false, "the_crystal": {"coordination": 7.2, "bond_A": 2.178, "bader_charge_e": 2.7, "anions": ["8 O on 4 cations at 2.22 Å, -1.35 e"]}, "layers_of_cations_from_the_top": {"coordination": [6.1, 6.5, 6.5, 6.3, 5.9], "bond_A": [2.149, 2.152, 2.151, 2.144, 2.131], "bader_charge_e": [2.67, 2.69, 2.69, 2.68, 2.67]}, "spacings_between_them_A": [3.001, 2.989, 3.002, 3.067], "their_changes_from_the_crystal's_percent": [1.8, 1.5, 1.9, 4.1], "each_face's_anions_and_any_foreign_ones_inside": {"top": ["5 O on 3 cations at 2.16 Å, -1.33 e", "2 O on 4 cations at 2.25 Å, -1.35 e", "1 OH on 1 cation at 2.05 Å, -0.67 e", "1 OH on 3 cations at 2.42 Å, -0.72 e", "1 OH2 on 1 cation at 2.32 Å, +0.01 e"], "bottom": ["2 O on 3 cations at 2.14 Å, -1.32 e", "4 O on 4 cations at 2.26 Å, -1.35 e", "2 OH on 1 cation at 2.01 Å, -0.65 e", "2 OH on 3 cations at 2.34 Å, -0.70 e"]}, "cell_A": [[7.218, 0.0, 0.0], [3.609, 6.251, 0.0], [0.0, 0.0, 31.2]], "fractional_positions": {"H": "0.0669 0.5624 0.7759; 0.2918 0.2013 0.7686; 0.5337 0.1418 0.7658; 0.6116 0.6504 0.7594; 0.1994 0.7009 0.2451; 0.6962 0.2041 0.2451; 0.2709 0.2754 0.2243; 0.7700 0.7747 0.2241", "O": "0.4410 0.0803 0.7648; 0.0464 0.4498 0.7646; 0.6104 0.6497 0.7285; 0.6694 0.1704 0.7134; 0.1377 0.1265 0.7131; 0.1646 0.6756 0.7130; 0.7963 0.7938 0.6752; 0.3048 0.3171 0.6743; 0.8110 0.3743 0.6647; 0.3662 0.8107 0.6621; 0.9706 0.9814 0.6270; 0.4748 0.4683 0.6227; 0.5042 0.0168 0.6181; 0.0068 0.5077 0.6135; 0.6410 0.6516 0.5780; 0.1423 0.1435 0.5778; 0.1716 0.6867 0.5681; 0.6842 0.1740 0.5680; 0.8123 0.8148 0.5299; 0.3122 0.3168 0.5295; 0.8472 0.3534 0.5200; 0.3476 0.8517 0.5196; 0.4823 0.4867 0.4824; 0.9823 0.9877 0.4823; 0.5192 0.0230 0.4722; 0.0185 0.5231 0.4721; 0.1520 0.1566 0.4338; 0.6520 0.6568 0.4337; 0.1902 0.6953 0.4235; 0.6901 0.1951 0.4232; 0.8247 0.8295 0.3874; 0.3241 0.3294 0.3872; 0.3616 0.8675 0.3759; 0.8626 0.3664 0.3758; 0.4935 0.4986 0.3366; 0.9933 0.9982 0.3364; 0.0348 0.5411 0.3245; 0.5356 0.0404 0.3244; 0.1669 0.1726 0.2894; 0.6668 0.6723 0.2892; 0.2122 0.7184 0.2755; 0.7130 0.2177 0.2754; 0.3396 0.3466 0.2370; 0.8390 0.8460 0.2366", "Zr": "0.9955 0.4812 0.6996; 0.4741 0.9944 0.6924; 0.9795 0.9852 0.6917; 0.4800 0.4857 0.6880; 0.8240 0.3357 0.5990; 0.3266 0.8290 0.5967; 0.8214 0.8267 0.5965; 0.3184 0.3262 0.5948; 0.6685 0.1717 0.5027; 0.1665 0.6730 0.5020; 0.6638 0.6679 0.4995; 0.1616 0.1676 0.4995; 0.5112 0.0161 0.4070; 0.0109 0.5160 0.4067; 0.5033 0.5083 0.4027; 0.0031 0.0084 0.4024; 0.3573 0.8631 0.3118; 0.8572 0.3631 0.3118; 0.3465 0.3522 0.3013; 0.8465 0.8521 0.3008"}}, "notes_on_the_results": {"doubts": ["This film has left the phase that it was cut from, so its values are those of what it became, and its energy for each area isn't that phase's surface energy. ", "The bare film keeps this phase only while its symmetry is held, and the ending's energy counts from that held film."]}, "run_times": ["a crystal's r²SCAN+rVV10 relaxation in VASP, with steps from PET-MAD, 2 runs (12 atoms): 330 to 446 s each on 8 vCPUs (Intel Xeon).", "a search of the faces with the learned potential PET-MAD, 5 runs (60 to 72 atoms): 447 to 1,238 s each on 16 vCPUs (AMD EPYC, Intel Xeon).", "a film's r²SCAN+rVV10 relaxation in VASP, with steps from PET-MAD, 14 runs (60 to 72 atoms): 606 to 2,368 s each on 16 vCPUs (AMD EPYC, Intel Xeon).", "relaxations with the learned potential PET-MAD, 3 runs (60 to 72 atoms): 76 to 113 s each on 8 vCPUs (AMD EPYC, Intel Xeon).", "a film's single points in VASP, in r²SCAN+rVV10, r²SCAN, PBEsol and the LDA, with Bader's charges by critic2, 2 runs (60 to 72 atoms): 1,193 to 1,451 s each on 16 vCPUs (AMD EPYC).", "a film's one-shot HSE06 single point in VASP, after one in r²SCAN+rVV10 (72 atoms): 927 s on 32 vCPUs (Intel Xeon).", "a crystal's single points in VASP, in r²SCAN+rVV10, r²SCAN, PBEsol and the LDA, with Bader's charges by critic2 (12 atoms): 207 s on 8 vCPUs (AMD EPYC).", "a crystal's one-shot HSE06 single point in VASP, after one in r²SCAN+rVV10, 3 runs (12 atoms): 183 to 274 s each on 8 vCPUs (AMD EPYC).", "a crystal's single points in VASP, in r²SCAN+rVV10, r²SCAN, PBEsol and the LDA, with Bader's charges by critic2, 2 runs (12 atoms): 179 to 196 s each on 16 vCPUs (AMD EPYC).", "a crystal's r²SCAN+rVV10 relaxation in VASP, with steps from PET-MAD, 10 runs (12 to 24 atoms): 274 to 1,537 s each on 16 vCPUs (AMD EPYC, Intel Xeon).", "a film's one-shot HSE06 single point in VASP, after one in r²SCAN+rVV10 (60 atoms): 1,900 s on 16 vCPUs (Intel Xeon).", "a molecule's r²SCAN+rVV10 relaxation in VASP, and its single points in the other functionals (3 atoms): 457 s on 16 vCPUs (AMD EPYC)."]}